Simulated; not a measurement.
{"formula": "Mn3(PO4)2", "space_group": "P2_1/c", "property": "refractive index and optical absorption", "method": {"name": "r²SCAN+U by independent particles, moved to HSE06's gap, without excitons, local fields, phonons or spin–orbit coupling", "program": "dft", "known_error": "We have no test on magnets, and in our tests on 54 other crystals with direct gaps over 1.2 eV, it missed the refractive index measured below the gap by 3% on average."}, "notes": ["In a magnet one shift for all transitions is crude, and those within an ion's own shell, which colour many such crystals, are missing.", "The onsets share the error of HSE06's gap. We have no test on such salts of divalent manganese, and in our tests on ten ionic halides without moments, to which it gave 4 to 6 eV, HSE06 was 1.1 to 2.6 eV narrower than the measured band gap.", "The remaining notes are on the crystal's structure and ground state.", "A crystal with this formula and space group has been made, but this one began from another, predicted structure, and needn't have the same arrangement of atoms.", "In our tests on oxides of divalent Mn or Ni, the gap in r²SCAN with a U was mostly too narrow, by up to 1.8 eV.", "r²SCAN+U can choose the wrong magnetic order, or give one to a crystal that really has none."], "caution": "The crystal's structure or ground state is in some doubt; see the notes after the results.", "values": {"refractive_index_at_long_wavelengths": 1.63, "electronic_permittivity": 2.67, "refractive_index_at_589_nm": 1.65, "refractive_index_at_589_nm_by_polarisation": {"at 61° from c": 1.63, "along b": 1.66, "at 29° from a": 1.66}, "birefringence_at_long_wavelengths": 0.032, "birefringence_at_589_nm": 0.034, "abbe_number": 58, "onset_of_direct_absorption_at_1_per_μm_eV": 5.68, "onset_above_band_gap_eV": 1.06, "onset_of_direct_absorption_at_10_per_μm_eV": 6.62, "direct_absorption_at_589_nm_per_μm": 0, "efficiency_of_an_ideal_solar_cell_0.5_μm_thick_by_direct_absorption_percent": 0.0}, "structure": {"cell": {"a": 5.216, "b": 8.692, "c": 9.117, "beta": 121.88}, "sites": [["Mn", "2a", 0, 0, 0], ["Mn", "4e", 0.0359, 0.1429, 0.6204], ["P", "4e", 0.3299, 0.6938, 0.2987], ["O", "4e", 0.1797, 0.5819, 0.1437], ["O", "4e", 0.1905, 0.6435, 0.7399], ["O", "4e", 0.2595, 0.6448, 0.4359], ["O", "4e", 0.3288, 0.1938, 0.1272]], "relaxed_in": "r²SCAN+U (U = 1.7 eV on Mn)", "starting_structure": "a calculated one from the Materials Project"}, "ground_state": {"method": "r²SCAN+U", "program": "dft", "energy_above_hull_meV_per_atom": 9, "magnetic_order": "antiferromagnetic"}, "notes_on_the_results": {"notes": ["Every transition is moved up by 1.07 eV, which makes the least direct gap 4.64 eV, as in HSE06. The band gap in HSE06 is 4.61 eV, and without phonons nothing is absorbed between the two.", "The transition across r²SCAN+U's least direct gap is forbidden or nearly so: its Kane energy 2|p|²/m is under 0.01 eV. No transition at that point up to 3.0 eV higher has a mean Kane energy of 1 eV.", "Direct absorption that is under 1 per μm, but can still matter in a thick piece, begins at the least direct gap of 4.64 eV.", "Some polarisation reaches 1 per μm at 5.48 eV, and at 5.83 eV all of them do, a spread of 0.35 eV. The first polarisation lies nearly perpendicular to the bc plane and the last at 11° from c, 85° apart.", "Up to 12 eV, the mean ε₂, smoothed by 0.1 eV, has a peak of 2.8 at 10.9 eV.", "The remaining notes are on the crystal's structure and ground state.", "The crystal lies 9 meV per atom above another structure of this formula, a measured one (COD 1535059) in space group P2_1/c too but with its atoms arranged differently."]}, "run_times": {"this_property": ["HSE06 single point with band energies (52 atoms, 8 k-points, bands at 4 k-points, spin-polarised): 69 s on 32 vCPUs (Intel Xeon).", "r²SCAN+U single point with independent-particle optics (52 atoms, 64 k-points, 418 bands, k·p interpolation between the k-points, spin-polarised): 7.5 min on 16 vCPUs (Intel Xeon).", "r²SCAN+U single point with independent-particle optics (52 atoms, 64 k-points, 1 k-point for the optics, 148 empty bands, spin-polarised): 7.0 min on 16 vCPUs (Intel Xeon).", "Together these used 4.5 vCPU-hours."]}}